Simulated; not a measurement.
{"material": "amorphous SiO₂/largely crystalline HfO₂ with an oxide layer of 75% Ca and 25% Sc", "family": "dipole layers between amorphous silica and largely crystalline hafnia", "design": {"dopant": "Ca", "codopant": "Sc", "share": 25}, "added_cations_1e14_per_cm2": {"Ca": 5.44, "Sc": 1.81}, "method": "Learned potentials made this structure. NEP89 quenched the two films, and PET-MAD relaxed them, and then, with every mass set to 25 u, melted the middle of the stack at 5000 K, held it at 3200 K for 4.5 ps, cooled it to 1400 K in 9 ps and then to 100 K, and relaxed it. r²SCAN at 500 eV (PAW, Γ point, dipole correction) then relaxed it for up to 12 steps, towards 0.12 eV/Å. Atoms tagged 0 stayed where the potentials put them, and those tagged 2 moved as one body. The undoped stacks' and crystalline oxides' values were calculated beforehand in the DFT code, with the same PAW files. A threshold shift is the vacuum step of a blank, which is the same stack with a layer of HfO₂, less this stack's.", "check_against_measurements": "This method missed its check: for six elements, differences between mean shifts were 0.32 V off, where 0.25 was allowed and predicting no change gives 0.44. That supports a large change's direction, and not its size. The other quantities are unchecked. No measured shift was compared for Ca. Measured with Sc alone, in other stacks: −0.05 V for a whole film of its oxide, with fixed charge taken out (Adachi et al., ECS Transactions 11(4), 157, 2007).", "limits": "There is no silicon channel, gate metal or fixed charge, and the layer was put at the interface by hand. The potentials have no explicit long-range electrostatics. PET-MAD's energies favour large dipoles more than r²SCAN's do, so it probably exaggerates differences between layers. The slab's free faces can set its gap. The melt's height is fixed by an assumed volume for each oxide, which the added thickness mostly repeats.", "note": "This is one small glass. Its step scatters from glass to glass by 0.6 to 1.2 V, depending on the layer, so only the mean of many is a prediction. A state's shares are as the DFT code divides it among the atoms, and another division would give other shares.", "zero_of_the_shifts": "The blank only adds HfO₂ to HfO₂, which should shift nothing, yet its vacuum step lies 0.26 ± 0.05 V from that of the stack with no layer, for an unknown cause. So the zero of these shifts is unsure by about that much, and those from the blank were mostly more negative than the measured ones.", "threshold_shift_of_all_cells_V": {"mean": -0.64, "standard_error": 0.078, "cells": 128, "mean_from_the_stack_with_no_layer": -0.376}, "r2SCAN": {"vacuum_step_hafnia_less_silica_eV": -1.39, "slab_gap_eV": 3.949, "highest_filled_state_shares": {"Si": 0.0, "O": 0.94, "Hf": 0.04, "Ca": 0.0, "Sc": 0.01}, "lowest_empty_state_shares": {"Si": 0.0, "O": 0.41, "Hf": 0.59, "Ca": 0.0, "Sc": 0.0}, "threshold_shift_V": 0.123, "largest_force_left_eV_per_angstrom": 0.11, "dopants": {"Ca": {"effective_coordination_number": 4.82, "oxygen_bond_angstrom": 2.328, "share_of_its_oxygens_on_Si": 0.61, "share_of_its_oxygens_on_Hf": 0.48}, "Sc": {"effective_coordination_number": 6.01, "oxygen_bond_angstrom": 2.157, "share_of_its_oxygens_on_Si": 0.27, "share_of_its_oxygens_on_Hf": 0.91}}, "Si_O_Si_bridges": 40, "oxygens_on_one_Si": 16, "O_O_bonds": 0}, "structure_from_the_learned_potentials": {"cell_angstrom": [10.5, 10.5, 29.0], "elements": "Si O Si O O O O O O Si O O Si O O O Si O O O Si O O O Si O O O O O Si O Si Si Si Si Si Si O O O O O Si Si O O O Si O O Si O Si Si O O Si O Si O O O O Si O O O O O Si O O O O Hf O O O O Hf O O Hf O Hf Hf O O O O O Hf O Hf O Hf O Hf Hf Hf O Hf O Hf O Hf O Hf O O Hf O O Hf O Hf O O O O O O Hf Hf Hf Hf O O O O Hf O O O O O O O O O Hf O O O O Ca O Sc O Ca Ca Ca Ca Sc O O O Ca O O", "tags": "11010110011110111000000011111010111100011100100100101001100110111001000112222112122212121111211211121212221122211211221112111221122222221111221211111111111111111", "positions_angstrom": [[9.006, 10.08, 15.879], [8.713, 9.833, 17.547], [9.562, 9.841, 6.677], [5.348, 8.541, 12.635], [8.583, 8.67, 6.069], [9.349, 2.405, 17.437], [9.429, 2.979, 14.604], [3.155, 3.699, 8.232], [9.185, 4.072, 5.973], [1.93, 6.579, 10.511], [4.541, 9.261, 10.145], [0.519, 6.063, 9.888], [7.696, 7.244, 9.713], [2.905, 9.26, 7.965], [2.15, 8.153, 10.212], [5.911, 3.268, 10.359], [3.004, 9.396, 9.613], [1.441, 1.63, 7.668], [7.373, 2.01, 6.152], [2.531, 6.176, 7.682], [7.741, 3.559, 6.603], [5.068, 5.57, 7.962], [2.299, 7.861, 5.742], [6.284, 1.317, 8.424], [5.632, 7.509, 13.896], [1.452, 2.755, 9.996], [8.982, 7.636, 10.719], [5.407, 3.488, 13.205], [4.964, 8.401, 15.172], [8.574, 0.166, 7.694], [5.766, 8.771, 11.093], [7.752, 3.458, 8.259], [2.265, 1.723, 11.034], [6.947, 2.53, 9.325], [5.246, 2.713, 11.789], [7.519, 0.761, 11.514], [7.122, 0.737, 7.167], [2.515, 6.272, 6.065], [0.587, 4.054, 7.688], [9.526, 5.218, 11.983], [3.727, 2.344, 11.406], [3.239, 5.704, 10.029], [2.121, 0.061, 5.764], [1.067, 1.28, 6.099], [3.406, 9.114, 15.086], [4.037, 5.784, 5.588], [10.129, 0.573, 5.765], [2.445, 0.307, 10.222], [3.575, 5.255, 8.517], [0.416, 9.106, 7.189], [2.228, 6.71, 17.927], [7.108, 8.424, 6.768], [6.096, 1.347, 12.128], [5.492, 5.781, 6.402], [1.964, 9.177, 6.639], [8.612, 1.037, 12.621], [7.043, 9.801, 10.982], [1.657, 3.068, 8.404], [7.347, 8.009, 8.328], [10.066, 2.299, 15.891], [8.325, 5.735, 9.518], [6.373, 9.893, 6.609], [1.786, 6.292, 12.081], [1.036, 2.929, 16.241], [9.553, 6.047, 10.617], [0.985, 2.749, 5.39], [1.237, 5.369, 5.517], [8.016, 1.772, 10.298], [6.233, 7.219, 6.136], [6.572, 4.59, 6.076], [0.334, 4.105, 6.087], [6.317, 7.342, 10.55], [10.253, 0.673, 15.757], [2.328, 8.103, 21.79], [0.565, 3.17, 23.605], [4.077, 6.99, 22.076], [5.822, 5.583, 21.591], [2.232, 1.34, 18.083], [4.093, 1.366, 19.954], [7.581, 0.363, 23.541], [5.604, 10.373, 19.467], [4.073, 3.174, 23.603], [0.571, 0.361, 23.547], [4.07, 1.739, 22.078], [2.624, 3.922, 18.382], [0.577, 6.987, 22.083], [9.52, 5.6, 19.337], [7.568, 3.173, 23.6], [7.871, 4.386, 19.012], [9.192, 7.027, 17.914], [3.837, 9.293, 19.404], [0.378, 1.46, 19.908], [9.319, 4.322, 23.178], [0.52, 9.53, 19.072], [6.036, 5.421, 19.488], [2.315, 0.326, 21.593], [9.235, 0.105, 19.46], [2.949, 8.825, 16.636], [7.25, 2.792, 17.939], [2.319, 4.322, 23.178], [2.205, 10.454, 19.524], [5.82, 2.854, 21.783], [4.132, 7.42, 17.619], [4.069, 5.614, 23.544], [0.567, 1.736, 22.076], [4.083, 8.422, 23.605], [7.546, 8.044, 18.298], [0.56, 6.802, 20.025], [5.822, 4.324, 23.172], [7.576, 8.422, 23.602], [5.827, 8.106, 21.781], [2.554, 6.311, 13.834], [0.273, 4.899, 17.811], [9.32, 5.582, 21.597], [2.075, 5.547, 19.533], [0.537, 4.14, 20.053], [9.33, 9.575, 23.174], [9.33, 8.104, 21.789], [1.024, 6.297, 15.202], [5.751, 1.221, 17.928], [5.785, 9.065, 17.814], [0.581, 8.419, 23.61], [6.097, 6.591, 17.89], [3.997, 2.435, 18.03], [0.746, 2.915, 18.46], [7.572, 1.738, 22.072], [5.83, 9.572, 23.173], [7.612, 6.759, 19.979], [6.715, 3.36, 16.141], [5.824, 0.33, 21.591], [7.568, 5.615, 23.55], [7.576, 6.99, 22.077], [4.073, 0.363, 23.546], [2.318, 2.85, 21.793], [9.325, 0.329, 21.586], [2.313, 5.578, 21.594], [3.667, 0.165, 14.857], [3.974, 5.827, 16.373], [4.115, 6.354, 19.713], [7.531, 9.419, 19.797], [0.571, 5.611, 23.555], [2.328, 9.572, 23.178], [7.752, 1.54, 19.727], [9.319, 2.857, 21.784], [2.548, 8.309, 14.03], [7.122, 7.085, 14.166], [9.274, 6.853, 13.974], [4.094, 2.72, 16.109], [4.832, 4.386, 15.084], [1.43, 1.753, 12.397], [7.328, 2.229, 14.194], [2.505, 2.04, 14.5], [0.578, 8.04, 17.026], [9.974, 2.856, 12.259], [1.916, 4.995, 16.412], [5.45, 3.682, 18.75], [9.533, 8.67, 15.356], [2.805, 4.381, 14.524], [5.634, 0.003, 16.018], [4.626, 6.222, 13.761], [7.666, 0.298, 15.352]]}, "structure_after_r2SCAN": {"cell_angstrom": [10.5, 10.5, 29.0], "elements": "Si O Si O O O O O O Si O O Si O O O Si O O O Si O O O Si O O O O O Si O Si Si Si Si Si Si O O O O O Si Si O O O Si O O Si O Si Si O O Si O Si O O O O Si O O O O O Si O O O O Hf O O O O Hf O O Hf O Hf Hf O O O O O Hf O Hf O Hf O Hf Hf Hf O Hf O Hf O Hf O Hf O O Hf O O Hf O Hf O O O O O O Hf Hf Hf Hf O O O O Hf O O O O O O O O O Hf O O O O Ca O Sc O Ca Ca Ca Ca Sc O O O Ca O O", "tags": "11010110011110111000000011111010111100011100100100101001100110111001000112222112122212121111211211121212221122211211221112111221122222221111221211111111111111111", "positions_angstrom": [[8.905, 10.101, 15.589], [8.597, 9.79, 17.241], [9.562, 9.841, 6.677], [5.35, 8.599, 12.562], [8.583, 8.67, 6.069], [9.22, 2.408, 17.176], [9.337, 3.018, 14.371], [3.155, 3.699, 8.232], [9.185, 4.072, 5.973], [1.85, 6.567, 10.412], [4.524, 9.28, 10.089], [0.463, 6.079, 9.707], [7.654, 7.211, 9.693], [2.905, 9.26, 7.965], [2.13, 8.138, 10.181], [5.865, 3.279, 10.28], [2.979, 9.382, 9.594], [1.441, 1.63, 7.668], [7.373, 2.01, 6.152], [2.531, 6.176, 7.682], [7.741, 3.559, 6.603], [5.068, 5.57, 7.962], [2.299, 7.861, 5.742], [6.284, 1.317, 8.424], [5.551, 7.484, 13.76], [1.413, 2.758, 9.982], [8.922, 7.534, 10.749], [5.369, 3.497, 13.059], [4.813, 8.346, 15.024], [8.574, 0.166, 7.694], [5.748, 8.776, 11.015], [7.752, 3.458, 8.259], [2.217, 1.683, 10.979], [6.937, 2.536, 9.302], [5.198, 2.687, 11.68], [7.506, 0.723, 11.437], [7.122, 0.737, 7.167], [2.515, 6.272, 6.065], [0.587, 4.054, 7.688], [9.471, 5.066, 11.782], [3.68, 2.297, 11.333], [3.196, 5.694, 10.021], [2.121, 0.061, 5.764], [1.067, 1.28, 6.099], [3.277, 9.114, 14.824], [4.037, 5.784, 5.588], [10.129, 0.573, 5.765], [2.387, 0.282, 10.167], [3.575, 5.255, 8.517], [0.416, 9.106, 7.189], [2.084, 6.719, 17.646], [7.108, 8.424, 6.768], [6.072, 1.332, 12.01], [5.492, 5.781, 6.402], [1.964, 9.177, 6.639], [8.592, 0.95, 12.55], [7.039, 9.78, 10.859], [1.657, 3.068, 8.404], [7.347, 8.009, 8.328], [9.958, 2.312, 15.644], [8.279, 5.728, 9.382], [6.373, 9.893, 6.609], [1.568, 6.253, 11.954], [0.927, 2.934, 15.997], [9.519, 5.968, 10.472], [0.985, 2.749, 5.39], [1.237, 5.369, 5.517], [8.015, 1.799, 10.275], [6.233, 7.219, 6.136], [6.572, 4.59, 6.076], [0.334, 4.105, 6.087], [6.265, 7.319, 10.508], [10.154, 0.691, 15.499], [2.163, 8.019, 21.486], [0.4, 3.085, 23.302], [3.912, 6.905, 21.773], [5.658, 5.498, 21.288], [2.088, 1.309, 17.798], [3.94, 1.298, 19.657], [7.416, 0.278, 23.238], [5.471, 10.334, 19.166], [3.908, 3.089, 23.3], [0.407, 0.276, 23.244], [3.906, 1.654, 21.775], [2.494, 3.895, 18.121], [0.412, 6.902, 21.78], [9.357, 5.56, 19.033], [7.404, 3.088, 23.298], [7.705, 4.353, 18.748], [9.022, 6.965, 17.586], [3.685, 9.24, 19.074], [0.235, 1.394, 19.622], [9.154, 4.238, 22.875], [0.366, 9.476, 18.775], [5.869, 5.399, 19.186], [2.15, 0.242, 21.29], [9.09, 0.046, 19.164], [2.757, 8.847, 16.352], [7.107, 2.765, 17.683], [2.154, 4.237, 22.875], [2.05, 10.4, 19.213], [5.656, 2.77, 21.48], [3.979, 7.448, 17.331], [3.905, 5.529, 23.241], [0.402, 1.652, 21.773], [3.918, 8.337, 23.302], [7.396, 7.995, 17.982], [0.382, 6.76, 19.73], [5.657, 4.239, 22.869], [7.412, 8.338, 23.299], [5.663, 8.022, 21.478], [2.47, 6.299, 13.638], [0.17, 4.897, 17.556], [9.155, 5.498, 21.294], [1.913, 5.533, 19.228], [0.376, 4.093, 19.771], [9.165, 9.49, 22.871], [9.166, 8.02, 21.486], [0.915, 6.313, 14.96], [5.615, 1.196, 17.641], [5.648, 9.057, 17.523], [0.417, 8.334, 23.307], [5.929, 6.57, 17.59], [3.854, 2.403, 17.77], [0.618, 2.878, 18.204], [7.407, 1.654, 21.769], [5.665, 9.487, 22.87], [7.451, 6.723, 19.67], [6.589, 3.387, 15.905], [5.66, 0.245, 21.288], [7.403, 5.53, 23.247], [7.412, 6.905, 21.774], [3.909, 0.278, 23.243], [2.153, 2.766, 21.49], [9.161, 0.244, 21.283], [2.148, 5.494, 21.292], [3.592, 0.149, 14.571], [3.812, 5.829, 16.102], [3.957, 6.322, 19.44], [7.397, 9.364, 19.489], [0.406, 5.527, 23.252], [2.164, 9.487, 22.875], [7.585, 1.475, 19.439], [9.154, 2.772, 21.481], [2.477, 8.307, 13.728], [7.032, 7.054, 14.072], [9.19, 6.914, 13.654], [3.986, 2.708, 15.865], [4.741, 4.382, 14.887], [1.357, 1.682, 12.314], [7.256, 2.298, 13.998], [2.41, 2.028, 14.325], [0.414, 8.006, 16.724], [9.918, 2.779, 12.066], [1.788, 4.982, 16.157], [5.3, 3.65, 18.474], [9.433, 8.712, 15.017], [2.703, 4.364, 14.284], [5.528, 0.0, 15.732], [4.549, 6.217, 13.529], [7.562, 0.357, 15.129]]}, "run_times": ["melt and quench of 2 cells with the learned potential PET-MAD, 64 runs (161 atoms): 2,062 to 7,058 s each on 4 vCPUs (AMD EPYC, Intel Xeon).", "r²SCAN relaxation, 128 runs (161 atoms): 92 to 856 s each on 16 vCPUs (AMD EPYC, Intel Xeon).", "HSE06 single point, 4 runs (161 atoms): 427 to 442 s each on 16 vCPUs (AMD EPYC)."]}